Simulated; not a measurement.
{"step": "Mo(C2H5)F4* → MoF4* + C2H5*", "face": "Mo(110)", "about": "Part of a network of reactions for the thermal atomic layer deposition of Mo on itself. The slab was cut from the crystal at rev-vdW-DF2's lattice (a = 3.149 Å), and is 6.7 Å thick, with its lowest 50% of atoms held. In rev-vdW-DF2's tests of this slab with Cl, CO and an adatom, a finer k-mesh than the energies' moved an energy of adsorption by up to 0.03 eV (1.5%), a wider cell (where the site was the same) by 0.02 eV (0.8%), and more held layers by 0.02 eV (0.9%), where the percentages are of those energies' mean size. ", "method": "Plane-wave PAW DFT in our DFT code. rev-vdW-DF2 made the structures and vibrations, from starts that learned potentials proposed, and r²SCAN+rVV10, optB88-vdW and RPBE are single points on those structures. optB88-vdW is close kin to rev-vdW-DF2, so their agreement shows little, and RPBE has no dispersion, so it binds large fragments too weakly. A star marks what is adsorbed. Each fragment is alone in its cell on a clean face, where a film that grows is crowded and rough. Energies are electronic, with no zero-point energy unless they say so. The slab is Mo64, with its lowest 32 atoms held, in a cell of 1.12 nm² by 25 Å, with a dipole correction. Its k-mesh is 2×2 shifted for structures and 3×3 for energies, which are extrapolated from a Gaussian smearing of 0.2 eV. Each energy had a search for lower electronic states. rev-vdW-DF2's also tested for a magnet, and the other methods have spin only where it found one. Wavenumbers are with the slab held still, so by the reduced mass the stretch of a bond to one of its atoms is too low, by up to about half where that atom is much the lighter. Reactants and products are each at their lowest found, and apart, from runs that aren't among those timed here. Atoms count as bonded within 1.22 times the sum of their covalent radii plus 0.1 Å, and hollows of different stacking aren't told apart.", "search": "The learned potential PET-MAD began 54 scans and 120 guesses with the bonds half made, and refined the lowest, which it also tried at 72 other places. Another learned potential climbed from 32 copies of the lowest tops. DFT tried 3 of the lowest paths, and a lower one may exist. Moves between sites and conformers are taken to be faster than the step. One calculator jumped between all these structures, which is the likely cause of any warning on its trajectory's energy. This is a second and harder search, whose top is given in place of the first one's.", "known_errors": ["Against 15 barriers of small molecules on Ru, Rh, Ir and NiAl, derived from measurements (three are those of functionals that match molecular beams, one of them RPBE), the mean absolute error was 0.41 eV (46% of the mean size) in rev-vdW-DF2, 0.50 (55%) in r²SCAN+rVV10, 0.35 (39%) in optB88-vdW and 0.16 (18%) in RPBE. On average rev-vdW-DF2 put the 7 from the gas 0.56 eV (77%) too low, the 5 splittings on the surface 0.29 eV (31%) too low and the 3 recombinations 0.28 eV (22%) too high. In rev-vdW-DF2, 29 differences between them of over 0.2 eV (0.87 on average) were 58% off, and 86% had the right sign. So rev-vdW-DF2 missed our pass mark (0.2 eV and 25%, with differences under 50% off and 85% right in sign). RPBE met it. Trends between faces are barely tested. No measured case had a halogen, a precursor or a large ligand, or was on Mo or a silicide.", "In all 26 whole reactions that were checked against tabulated enthalpies (of metal halides, carbonyls and RuO₄), all four methods put the way from the gaseous precursor to the film too far uphill, by a mean 1.6 to 1.9 eV a molecule (47% to 57% of the mean size). Their spread doesn't show this error, and how it's shared among the steps is unknown.", "A random 162 steps were searched again on PET-MAD alone, about three times as hard and from another seed. In rev-vdW-DF2 its top was over 0.1 eV lower (about 14% of a typical barrier) in 24, and that much higher in 11. Only 10 of the lower ones were converged saddles that lead to the products, and those were at most 0.5 eV lower.", "As a test of the program alone, VASP made r²SCAN+rVV10 single points on the same structures for 1099 steps of smaller fragments without spin. Its barriers differed from our DFT code's by a mean 0.004 eV (0.6% of their mean size), and by at most 0.03."], "outcome": "The top is a saddle that was converged on DFT's forces, with a negative curvature along its mode. DFT relaxations from its two sides gave the structures before and after it. Those could stop at 0.05 eV/Å, so either may be a shelf and no true minimum.", "top_above_the_reactants_eV": {"rev-vdW-DF2": 0.12, "r²SCAN+rVV10": 0.03, "optB88-vdW": 0.11, "RPBE": 0.12, "range": "0.09 eV, of values near zero (0.09 eV without RPBE)"}, "reaction_energy_eV": {"rev-vdW-DF2": -0.76, "r²SCAN+rVV10": -0.84, "optB88-vdW": -0.72, "RPBE": -0.71, "range": "0.13 eV, 17% of their mean size (0.12 eV without RPBE)", "signs": "agree"}, "rates": {"about": "By transition-state theory, at kT/h over the highest in free energy of the top and the two sides, with no tunnelling, diffusion or count of equivalent paths. Where two fragments meet, a constant is per site, and is to be multiplied by both coverages. The adsorbate's atoms vibrate harmonically on a rigid slab, with imaginary modes and those under 50 cm⁻¹ raised to that, which understates the entropy of what is loosely bound.", "°C": [200, 300, 400], "forward": {"rev-vdW-DF2_zero_point_change_to_the_top_eV": -0.01, "rev-vdW-DF2_prefactor_over_the_top_at_300_°C_per_s": "6.0e+12", "log10_rate_constant_per_s": {"rev-vdW-DF2": [11.5, 11.8, 11.9], "r²SCAN+rVV10": [12.5, 12.6, 12.7], "optB88-vdW": [11.7, 11.9, 12.0], "RPBE": [11.5, 11.8, 12.0], "range": [1.0, 0.8, 0.8], "range_without_RPBE": [1.0, 0.8, 0.8]}}, "backward": {"rev-vdW-DF2_zero_point_change_to_the_top_eV": 0.01, "rev-vdW-DF2_prefactor_over_the_top_at_300_°C_per_s": "7.7e+12", "log10_rate_constant_per_s": {"rev-vdW-DF2": [3.4, 5.1, 6.2], "r²SCAN+rVV10": [3.5, 5.1, 6.3], "optB88-vdW": [3.9, 5.5, 6.6], "RPBE": [3.9, 5.5, 6.6], "range": [0.5, 0.4, 0.4], "range_without_RPBE": [0.5, 0.4, 0.4]}}}, "in_rev-vdW-DF2": {"apart": {"Mo(C2H5)F4*": "Mo to 4 Mo; C to 2 Mo; H to 1 Mo; F to 1 Mo (×3)", "MoF4*": "Mo to 4 Mo; F to 1 Mo (×4)", "C2H5*": "C to 3 Mo; H to 1 Mo (×3); C to 1 Mo"}, "along_the_path": {"before": {"eV_against_the_top_on_the_structures_mesh": -0.08, "parting_Mo1–C2_Å": 2.53, "bonded": "Mo to 4 Mo; C to 2 Mo; H to 1 Mo (×2); F to 1 Mo (×3)"}, "top": {"eV_against_the_top_on_the_structures_mesh": 0.0, "parting_Mo1–C2_Å": 2.85, "bonded": "Mo to 4 Mo; C to 2 Mo; H to 1 Mo (×2); F to 1 Mo (×3)"}, "after": {"eV_against_the_top_on_the_structures_mesh": -0.37, "parting_Mo1–C2_Å": 3.51, "bonded": "Mo to 4 Mo; C to 3 Mo; H to 1 Mo (×3); C to 1 Mo; F to 1 Mo (×3)"}}, "at_the_top": {"bonds_to_the_slab_Å": {"Mo1–Mo(s)": [2.48, 2.82, 2.93, 3.07], "C2–Mo(s)": [2.37, 2.4], "H3–Mo(s)": [1.94], "H8–Mo(s)": [2.1], "F9–Mo(s)": [2.12], "F11–Mo(s)": [2.14], "F12–Mo(s)": [2.19]}, "own_bonds_Å": {"C2–H3": 1.17, "C2–C5": 1.53, "Mo1–F9": 2.07, "Mo1–F10": 1.92, "Mo1–F11": 2.01, "Mo1–F12": 2.04}, "bader_charge_e": -1.56, "bader_charges_e": {"Mo1": 1.51, "C2": -0.41, "C5": 0.0, "F9": -0.68, "F10": -0.63, "F11": -0.67, "F12": -0.69}, "work_function_eV": {"clean": 4.84, "with_it": 5.03}, "d_band_centre_of_the_bonded_atoms_when_clean_eV": -0.21, "moment_of_the_cell_μB": 0.31, "largest_move_of_a_slab_atom_Å": 0.15, "wavenumbers_cm-1": "46i 63 91 96 117 130 152 167 170 197 219 254 263 298 310 325 378 422 436 450 539 590 916 967 974 1150 1206 1313 1384 1475 1486 2270 2627 2925 2931 3024", "structure_Å": "Mo1 0.00 0.00 2.15; C2 -2.39 -1.54 1.98; H3 -3.53 -1.29 1.94; H4 -2.17 -0.78 2.74; C5 -2.31 -2.90 2.68; H6 -1.30 -3.07 3.07; H7 -3.02 -2.96 3.51; H8 -2.55 -3.82 2.07; F9 1.83 -0.96 2.25; F10 -0.26 -0.97 3.78; F11 1.15 1.65 2.16; F12 -1.54 1.32 2.31; Mo(s) -1.74 1.52 0.13; Mo(s) -0.91 -1.13 0.13; Mo(s) 1.02 1.56 0.03; Mo(s) 1.86 -1.05 0.13; Mo(s) -3.62 -1.05 0.02; Mo(s) -2.65 -3.68 -0.02"}}, "run_times": ["a search for a fragment's poses with the learned potential PET-MAD (76 atoms): 2,899 s on 16 vCPUs (AMD EPYC 9755).", "a search for a step's saddles with the learned potential PET-MAD (76 atoms): 3,233 s on 16 vCPUs (AMD EPYC 9755).", "rev-vdW-DF2 search for a saddle and its ends in our DFT code, with the learned potential PET-MAD choosing the steps, 2 runs (76 atoms): 1,946 to 2,408 s each on 16 vCPUs (AMD EPYC 9755).", "rev-vdW-DF2 relaxation of a slab in our DFT code (64 atoms): 29 s on 16 vCPUs (AMD EPYC).", "rev-vdW-DF2 single point on a slab in our DFT code, with a search for lower electronic states, 3 runs (64 to 76 atoms): 20 to 804 s each on 16 vCPUs (AMD EPYC, AMD EPYC 9755).", "r²SCAN+rVV10 single point on a slab in our DFT code, with a search for lower electronic states, 2 runs (64 to 76 atoms): 166 to 719 s each on 16 vCPUs (AMD EPYC, AMD EPYC 9755).", "optB88-vdW single point on a slab in our DFT code, with a search for lower electronic states, 2 runs (64 to 76 atoms): 41 to 714 s each on 16 vCPUs (AMD EPYC, AMD EPYC 9755).", "RPBE single point on a slab in our DFT code, with a search for lower electronic states, 2 runs (64 to 76 atoms): 45 to 598 s each on 16 vCPUs (AMD EPYC, AMD EPYC 9755).", "searches for saddles and their ends with a learned potential, and not DFT (76 atoms): 25 s on one shared H100.", "rev-vdW-DF2 force constants of an adsorbate by finite differences in our DFT code, 2 runs (76 atoms): 2,204 to 2,346 s each on 16 vCPUs (AMD EPYC 9755)."]}